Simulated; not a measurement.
{"formula": "CaBiFeO5", "space_group": "P2_1/c", "property": "band gap and magnetic moments under pressure", "method": {"name": "r²SCAN+U (U = 2.5 eV on Fe), from cells of slightly less and more volume with the shape and atoms relaxed, at 0 K", "program": "dft", "known_error": "In our tests of r²SCAN on nine mostly stiff crystals without moments, the gap's dE/d ln V was on average 1.0 eV from the measured one and its dE/dP 7 meV per GPa, though a soft crystal's error per GPa can be many times that, and those tests say nothing of a magnet's slopes."}, "notes": ["The slopes leave out spin–orbit coupling, which can change them.", "The remaining notes are on the crystal's structure and ground state.", "In our tests on oxides, the gap in r²SCAN with a U missed measured ones by 0.5 eV on average, and was about as often too wide as too narrow.", "r²SCAN+U can choose the wrong magnetic order, or give one to a crystal that really has none."], "structure": {"cell": {"a": 5.834, "b": 10.418, "c": 8.444, "beta": 106.97}, "sites": [["Ca", "4e", 0.0298, 0.0985, 0.178], ["Bi", "4e", 0.4855, 0.0986, 0.8436], ["Fe", "4e", 0.3883, 0.6181, 0.0605], ["O", "4e", 0.2284, 0.5207, 0.1863], ["O", "4e", 0.2283, 0.7191, 0.5247], ["O", "4e", 0.2858, 0.0449, 0.0136], ["O", "4e", 0.3341, 0.222, 0.3147], ["O", "4e", 0.3492, 0.5469, 0.8448]], "relaxed_in": "r²SCAN+U (U = 2.5 eV on Fe)", "starting_structure": "a calculated one from the Materials Project"}, "values": {"gap_slope_with_pressure_meV_per_GPa": 29.4, "gap_slope_with_log_volume_eV": -2.49, "least_direct_gap_slope_with_log_volume_eV": -2.46, "log_moment_slope_with_log_volume": 0.02, "hydrostatic_bulk_modulus_GPa": 84.5}, "ground_state": {"method": "r²SCAN+U", "program": "dft", "energy_above_hull_meV_per_atom": 91, "band_gap_eV": 1.24, "band_gap_with_spin_orbit_eV": 1.27, "magnetic_order": "antiferromagnetic"}, "notes_on_the_results": {"notes": ["With 2% less and more volume (steps of 0.02 in ln V), and the shape and atoms relaxed, in the same magnetic order, the pressure changes by +1.74 and −1.64 GPa, which is a bulk modulus of 84.5 GPa. Each 1% of volume changes a by 0.43%, b by 0.21% and c by 0.33%, and the angles too.", "The r²SCAN+U gap changes by +47 meV when squeezed and by −52 meV when stretched, so dE/d ln V is −2.49 eV and dE/dP is 29.4 meV per GPa.", "The least direct gap changes by +47 meV when squeezed and by −52 meV when stretched, so its dE/d ln V is −2.46 eV and its dE/dP is 29.1 meV per GPa.", "The integral of the spin density's size, which is 0.62 μB per atom, changes by −0.04% when squeezed and by +0.04% when stretched, so d ln m/d ln V is 0.02."]}, "run_times": {"this_property": ["r²SCAN+U relaxation in a fixed cell, 7 runs (32 atoms, 90 k-points, spin-polarised): from 63 s (4 steps) to 2.2 min (5 steps) on 16 vCPUs (AMD EPYC), summing to 12 min.", "r²SCAN+U single point with band energies, 3 runs (32 atoms, 90 k-points, bands at 38 k-points, spin-polarised): 54 to 67 s each on 16 vCPUs (AMD EPYC), summing to 2.9 min.", "Together these used 3.9 vCPU-hours."]}}